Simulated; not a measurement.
{"formula": "Ba2HfTiO6", "space_group": "P4mm", "property": "spontaneous polarisation and its reversal", "method": {"name": "r²SCAN, by the Berry phase along a path from a relaxed non-polar structure, at 0 K", "program": "The DFT code, with our own scripts for that structure, the path, the branch and the barrier", "known_error": "In our tests on 22 ferroelectric phases, the polarisation at 0 K was typically 28% from the one measured at finite temperature and usually too high, by half or more in all five with barriers under 5 meV per atom. At worst it was 6.6 times the measured one in SrBi₂Ta₂O₉ and 3.5 times in Sn₂P₂S₆, or 1.9 and 2.3 times other published values, which we took up only after seeing those misses. No measurement tests the barrier or the field."}, "notes": ["The polarisation is the change from the reference, a non-polar structure halfway to the reversed crystal, on the one branch that the Berry phase follows over 5 points of a path from there to the crystal, which are interpolated and not relaxed. It is the charge that this route carries, and one that moves other atoms, or turns whole molecules, can give another size or the opposite sign.", "The reference was relaxed with its symmetry held, and is given with its own axes, origin and order of sites.", "The shifts of the crystal's sites run from the reference to the crystal, and are measured from the mean of the O atoms.", "The reference is the top of the path. Another route could be easier.", "The ideal field comes from the path's steepest slope of the energy against the polarisation, with the whole crystal turning over at once. Real crystals switch at far lower fields, by moving the walls between domains, if they don't break down first.", "References were sought only in the crystal's primitive cell. An antipolar order that needs a larger cell wasn't tried, and could lie far lower, even below the crystal.", "The values leave out spin–orbit coupling.", "The remaining notes are on the crystal's structure and ground state.", "The gap in r²SCAN is typically 20 to 30% too narrow, by our tests."], "caution": "Some of these results are doubtful; see the notes after them.", "structure": {"cell": {"a": 5.75, "c": 4.173}, "sites": [["Ba", "2c", 0.5, 0, 0], ["Hf", "1a", 0, 0, 0.4912], ["Ti", "1b", 0.5, 0.5, 0.529], ["O", "1a", 0, 0, 0.9874], ["O", "1b", 0.5, 0.5, 0.9613], ["O", "4d", 0.257, 0.257, 0.4826]], "relaxed_in": "r²SCAN", "starting_structure": "a calculated one, made by putting other elements into a structure from the Materials Project or the Crystallography Open Database and relaxing it with the learned potential PET-OMat"}, "values": {"spontaneous_polarisation_μC_per_cm2": 24.4, "switching_barrier_upper_bound_meV_per_atom": 10.9, "polar_well_depth_upper_bound_meV_per_atom": 10.9, "ideal_switching_field_upper_bound_MV_per_cm": 8.1, "its_components_along_the_axes_μC_per_cm2": {"c": 24.4}, "quanta_between_branches_μC_per_cm2": {"c": 48.5}, "shifts_along_the_polarisation_Å": {"Ba": 0.08, "Hf": 0.05, "Ti": 0.21, "O1": 0.03, "O2": -0.08, "O3": 0.01}, "reference_band_gap_eV": 2.78, "reference_energy_above_the_crystal_meV_per_atom": 10.9, "reference_structure": {"space_group": "P4/mmm", "cell": {"a": 5.763, "c": 4.108}, "sites": [["Ba", "2e", 0, 0.5, 0.5], ["Hf", "1a", 0, 0, 0], ["Ti", "1c", 0.5, 0.5, 0], ["O", "1b", 0, 0, 0.5], ["O", "1d", 0.5, 0.5, 0.5], ["O", "4j", 0.257, 0.257, 0]]}}, "ground_state": {"method": "r²SCAN", "program": "dft", "energy_above_hull_meV_per_atom": 2, "magnetic_order": "none"}, "notes_on_the_results": {"notes": ["The path has a gap at every point that was calculated.", "The search went on to far references, which take a large shear, or a shift of over 1.2 Å for some atom or 0.56 Å as a root mean square, but any that DFT was given couldn't be relaxed, or changed too far as it relaxed."]}, "run_times": {"this_property": ["r²SCAN relaxation, 2 runs (10 atoms): 11 s (72 k-points, 5 steps) and 44 s (64 k-points, 23 steps) on 4 vCPUs (AMD EPYC).", "r²SCAN relaxation (10 atoms, 144 k-points, 4 steps): 13 s on 16 vCPUs (AMD EPYC).", "r²SCAN single point, 2 runs (10 atoms): 11 s (300 k-points) and 11 s (256 k-points) on 4 vCPUs (AMD EPYC).", "r²SCAN single point with band energies, 2 runs (10 atoms, 72 k-points): 11 s (bands at 34 k-points) and 14 s (bands at 66 k-points) on 4 vCPUs (AMD EPYC).", "r²SCAN single point with Berry-phase polarisation, 5 runs (10 atoms, 150 k-points): 20 to 24 s each on 4 vCPUs (AMD EPYC), summing to 1.9 min.", "Together these used 18 vCPU-minutes."]}}